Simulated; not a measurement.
{"material": "amorphous Hf₉₃Al₇ oxynitride with 50% N", "nominal_atomic_percent": {"Al": 2.72, "Hf": 36.16, "N": 30.56, "O": 30.56}, "how_its_cells_were_made": "The learned potential PET-MAD-S 1.6 cooled 6 melts of about 100 atoms (starting temperature 4400 to 4500 K) at 98 to 99 K/ps, with its pressure corrected to DFT's, to 45% of their starting temperature, and then to 300 K in a few ps. VASP, in r²SCAN+rVV10 without spin, then relaxed each glass's atoms and volume at 0 K. Springs kept the hot anions from pairing. So fast a quench leaves more disorder than a real glass has, and the composition may really crystallise or unmix.", "remarks": ["Some of these results are doubtful; see the notes after them."], "cell": "Number 5 of 5. One cell's values scatter about the glass's.", "atoms_in_the_cell": {"Al": 2, "Hf": 36, "N": 30, "O": 30}, "structure": {"method": "A learned potential's quench, last relaxed in r²SCAN+rVV10 by our DFT code.", "cubic_cell_side_angstrom": 10.785, "positions_angstrom": {"Al": [[7.56, 9.7, 6.23], [2.45, 3.71, 4.51]], "Hf": [[6.75, 7.11, 5.01], [7.69, 10.15, 3.1], [3.4, 3.39, 1.09], [5.63, 4.82, 10.58], [10.52, 8.91, 0.04], [8.08, 2.68, 0.44], [3.2, 7.42, 10.63], [2.11, 10.2, 7.87], [10.05, 5.26, 5.1], [1.78, 6.07, 2.14], [5.39, 4.17, 5.55], [3.13, 8.35, 5.28], [4.12, 0.64, 5.51], [0.19, 3.4, 2.02], [1.83, 9.23, 2.41], [8.14, 2.09, 5.48], [10.25, 8.62, 5.31], [0.66, 5.37, 9.59], [2.67, 5.32, 7.07], [10.35, 0.52, 2.45], [9.15, 7.62, 8.14], [0.93, 0.58, 5.14], [4.81, 9.37, 2.96], [3.23, 2.53, 8.27], [9.31, 5.89, 1.81], [0.09, 3.14, 7.17], [9.49, 0.37, 8.07], [7.88, 4.63, 7.87], [7.31, 10.48, 0.03], [0.8, 1.14, 10.31], [4.85, 8.43, 7.96], [6.45, 1.63, 8.36], [5.63, 1.85, 2.73], [7.23, 7.41, 10.64], [3.92, 10.69, 10.69], [6.91, 4.61, 2.81]], "N": [[2.63, 0.91, 9.43], [1.1, 4.38, 5.71], [9.11, 3.81, 6.14], [10.15, 1.27, 6.28], [9.85, 6.84, 6.3], [1.18, 9.32, 6.21], [8.81, 3.86, 2.01], [5.0, 8.02, 4.38], [3.1, 10.12, 4.03], [0.22, 10.14, 9.13], [2.27, 1.26, 6.6], [7.08, 1.21, 1.43], [5.53, 3.67, 1.55], [1.71, 3.92, 8.36], [0.14, 9.8, 3.69], [0.91, 10.49, 1.04], [7.73, 6.43, 8.93], [1.32, 7.74, 0.96], [7.1, 5.79, 0.99], [5.65, 10.69, 9.61], [6.67, 3.02, 4.18], [7.52, 0.59, 6.93], [7.0, 3.55, 9.55], [0.64, 1.96, 3.53], [0.25, 5.17, 0.79], [3.4, 5.57, 0.82], [3.67, 9.07, 1.23], [5.86, 0.12, 3.91], [3.97, 9.75, 6.75], [8.06, 8.87, 4.63]], "O": [[10.61, 7.28, 9.39], [9.03, 10.08, 1.38], [0.04, 5.45, 3.22], [8.19, 1.1, 9.63], [4.17, 3.32, 9.98], [8.69, 0.93, 3.79], [6.61, 8.37, 6.9], [3.9, 2.52, 4.49], [9.89, 4.62, 8.51], [2.0, 7.47, 3.69], [3.51, 5.01, 5.16], [9.08, 7.59, 0.83], [4.79, 1.57, 7.26], [6.65, 5.62, 6.44], [10.45, 1.99, 8.85], [9.21, 9.36, 6.95], [3.28, 9.05, 9.26], [6.78, 3.09, 6.89], [4.02, 1.34, 1.44], [5.21, 7.14, 9.9], [3.76, 7.13, 6.91], [2.23, 4.07, 2.76], [5.76, 5.56, 4.08], [2.31, 6.43, 8.98], [8.33, 6.09, 3.76], [10.0, 1.93, 0.83], [4.25, 4.18, 7.39], [1.58, 2.76, 0.56], [8.38, 9.07, 9.63], [6.55, 9.14, 1.52]]}}, "density": {"method": "The volume that VASP's r²SCAN+rVV10 gave after the learned potential's quench.", "known_error": "It was 4% from the measured density (root mean square) in 45 oxide glasses and dense films.", "g_per_cm3": 9.77}, "thermal_conductivity": {"method": "Calculated by the harmonic theory of Allen and Feldman, in r²SCAN+rVV10 without spin, by our plane-wave PAW DFT code. That relaxed the cell's atoms again at its volume, to 0.003 eV/Å, and found its force constants by perturbation theory, at 500 eV and Γ. They were interpolated to 4×4×4 wavevectors, with the long-ranged forces of the Born charges. A mode's diffusivity sums its couplings to the others by the heat flux, and we gave that sum's delta function a Gaussian's standard deviation of 1.2 meV, which is four spacings of the lower half of the modes. The modes have Bose–Einstein statistics, and the structure is frozen at every temperature. Anharmonicity, the long free paths of sound waves, any electrons' heat and a film's interfaces are left out.", "known_error": "It usually reads low, and it failed its check on films. For about 55 bulk oxide glasses at room temperature, it gave a median 0.8 of the measured value, and 0.65 to 1.1 for eight in ten. About a quarter of those were measured as diffusivities, which we multiplied by our own heat capacities. For 19 oxide and nitride films the median was 0.8 too, but that range was 0.5 to 1.6, and it predicted the changes between one laboratory's films no better than assuming none. In–Zn and In–Ga–Zn oxides read 0.45 to 0.75, and no oxide of Hf or Zr could be checked. Other temperatures are nearly unchecked, and the cold values can be much lower still, as Si₃N₄'s was at 100 K.", "cautions": ["Some of these results are doubtful; see the notes after them."], "at_300_k_w_per_m_k": 0.835, "along_x_y_and_z_at_300_k_w_per_m_k": [0.839, 0.84, 0.827], "by_temperature_w_per_m_k": {"100 K": 0.406, "150 K": 0.558, "200 K": 0.678, "250 K": 0.769, "300 K": 0.835, "400 K": 0.919, "500 K": 0.966, "600 K": 0.994}, "notes_on_the_results": {"cautions": ["In this cell, the Bragg reflections are near or over our limit for a glass, so there may be some crystalline order."]}}, "dielectric_response": {"method": "Perturbation theory in r²SCAN+rVV10 by our DFT code, on a shifted 2×2×2 mesh, with the ions' part from the harmonic modes at Γ. One soft mode can dominate that part in a cell.", "known_error": "These weren't themselves checked against measurements. In 356 oxide cells both constants were a median 2% above those of a method in VASP, whose static constant erred by about 25% against measured oxides. That one was 1.6 to 1.8 times too high for five of nine films with much La or Zr, and only 0.4 to 0.6 of the four highest measured constants, those of Nb₂O₅, SrTa₂O₆, LaLuO₃ and a bismuth borate.", "electronic_dielectric_constant": 5.98, "static_dielectric_constant": 26.5, "mean_born_charges_e": {"Al": 3.0, "Hf": 4.93, "N": -3.36, "O": -2.76}}, "notes_on_the_results": {"remarks": ["1 of the 6 melts ended with crystallites or stacked layers, and is left out."]}, "run_times": ["r²SCAN+rVV10 relaxation, perturbation theory with a field and Allen–Feldman sums in our DFT code (98 atoms): 922 s on 16 vCPUs (AMD EPYC)."]}